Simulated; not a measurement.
{"material": "Mo(110) on MoC(10−11) (tungsten carbide structure)", "family": "metal films on conducting carbides and nitrides", "design": {"metal": "Mo(110)", "substrate": "MoC(10-11)"}, "interface": "Mo(110) on MoC(10−11) (tungsten carbide structure)", "metal_structure": "bcc", "model": "A clean film on a clean face, at 0 K. It is strained to a common cell with at least six of its atoms to a layer, and never to a smaller one or a multiple of that, even where the two lattices match, so it usually meets the face at many different sites. The work of adhesion is the work to part them, or twice the metal's surface energy if that is less. The contact angle follows from it by the Young–Dupré equation.", "method": "r²SCAN+rVV10 with PAW at 450 eV, in the DFT code. The learned potential PET-MAD searched for the face's reconstruction and the film's placing, and DFT relaxed the lowest that it found, with the ceramic's lower half held and the film's outer layers rigid. There is no dipole correction. Each material's crystal and surface energy, and an insulator's band edges, were calculated once beforehand, and aren't among this design's timed runs.", "check_against_measurements": {"summary": "The work of adhesion was compared with published wetting, mostly read at second hand (Samsonov 1980, Xiao 1996, Nicholas 1998, Frage 2002, and others). Nearly all is of liquid drops, whose works were divided by 0.78, the median ratio of the liquids' measured tensions to the calculated surface energies. Only six pairs on these crystals were scored, too few for a verdict. Changes between Ag, Cu, Co and Ni on TiN were 0.89 J/m² off, against 1.68 for predicting none. The one change of substrate was 2.7 J/m² off, against a single doubtful angle for Co on ZrN, so the least change is supported only for a change of metal. On TiN and TiC, Ag, Cu, Co and Sn came out 0.5 to 1.2 J/m² too high. Pairs that reacted in the laboratory or were disputed were left out, though some are allowed here, such as Co on TiC. The angle was not scored, and the height is unchecked. Those six are all on the rock salt structure. Two that were found later, Cu on Mo₂C and Ag on Ti₂SnC, were missed by 0.1 and 0.2 J/m². The second was calculated to wet fully, so its value is just twice silver's surface energy. The other structures are unchecked, as are films of Sb, Bi and compounds.", "properties": {"work of adhesion": {"bar": "missed, with an error in a change of 1.30 J/m² where at most 0.45 was allowed, on 4 independent changes where 8 were needed", "least_change_taken_as_resolved": "1.5 J/m²"}}}, "work_of_adhesion_J_per_m2": 4.62, "work_to_part_J_per_m2": 4.62, "work_to_part_before_sides_relax_J_per_m2": 5.23, "work_to_part_by_PET_MAD_J_per_m2": 3.88, "given_back_as_sides_relax_J_per_m2": {"film": 0.4, "ceramic": 0.21}, "contact_angle_degrees": 68, "metal_surface_energy_J_per_m2": 3.37, "ceramic_surface_energy_mean_of_both_faces_J_per_m2": 3.87, "first_layer_above_highest_ceramic_atom_angstrom": 2.12, "first_layer_to_nearest_ceramic_atom": {"Mo–C": {"least_angstrom": 2.24, "mean_angstrom": 2.58, "film_atoms": 6, "film_atoms_near_the_least": 4, "near_means_within_angstrom": 0.35}, "Mo–Mo": {"least_angstrom": 2.47, "mean_angstrom": 2.63, "film_atoms": 6, "film_atoms_near_the_least": 4, "near_means_within_angstrom": 0.35}}, "in_the_top_angstrom_of_a_cell_of_the_bare_face": "1 Mo and 1 C", "area_angstrom2": 43.9, "film_principal_strains": [0.0603, -0.0126], "angle_as_laid_between_film_shortest_in_plane_bond_and_face_shortest_repeat_degrees": 27.5, "k_mesh": [5, 4, 1], "crystals": ["MoC is indexed in P-6m2, with a = 2.906 Å, c = 2.815 Å, as DFT relaxed it. It started from the Materials Project's entry mp-2305, which PET-MAD relaxed first."], "structure_relaxed_by_PET_MAD": {"cell_angstrom": [[-5.089, 2.712, 0.0], [-6.004, -5.424, 0.0], [0.0, 0.0, 27.469]], "elements": ["C", "C", "C", "C", "Mo", "Mo", "Mo", "Mo", "C", "C", "C", "C", "Mo", "Mo", "Mo", "Mo", "C", "C", "C", "C", "Mo", "Mo", "Mo", "Mo", "C", "C", "C", "C", "Mo", "Mo", "Mo", "Mo", "C", "C", "C", "C", "Mo", "Mo", "Mo", "Mo", "Mo", "Mo", "Mo", "Mo", "Mo", "Mo", "Mo", "Mo", "Mo", "Mo", "Mo", "Mo", "Mo", "Mo", "Mo", "Mo", "Mo", "Mo", "Mo", "Mo", "Mo", "Mo", "Mo", "Mo"], "positions_angstrom": [[-6.044, -2.326, 5.5], [-10.09, -2.326, 5.5], [-3.042, 0.386, 5.5], [-7.088, 0.386, 5.5], [-3.876, -1.492, 5.746], [-7.922, -1.492, 5.746], [-6.878, -4.204, 5.746], [-4.92, 1.22, 5.746], [-4.869, -0.317, 7.317], [-3.826, -3.03, 7.317], [-7.872, -3.03, 7.317], [-0.824, -0.317, 7.317], [-5.87, -2.259, 7.6], [-9.916, -2.259, 7.6], [-2.868, 0.453, 7.6], [-6.914, 0.453, 7.6], [-6.855, -1.081, 9.179], [-5.811, -3.793, 9.179], [-3.852, 1.631, 9.179], [-2.809, -1.081, 9.179], [-4.817, -0.3, 9.491], [-3.778, -3.007, 9.495], [-7.818, -3.012, 9.494], [-0.778, -0.298, 9.491], [-4.752, -1.831, 11.05], [-8.797, -1.829, 11.038], [-1.748, 0.873, 11.032], [-5.793, 0.892, 11.034], [-6.769, -1.043, 11.374], [-5.727, -3.78, 11.401], [-3.77, 1.668, 11.37], [-2.74, -1.046, 11.413], [-6.719, -2.595, 13.0], [-10.712, -2.604, 13.084], [-3.731, 0.155, 13.068], [-7.732, 0.154, 12.988], [-4.74, -1.852, 13.219], [-8.686, -1.786, 13.208], [-1.71, 0.944, 13.193], [-5.718, 0.937, 13.176], [-11.924, 0.092, 15.271], [-9.499, -1.125, 15.542], [-9.048, 1.614, 15.46], [-6.716, 0.113, 15.337], [-12.172, -2.601, 15.486], [-14.831, -1.115, 15.089], [-13.398, -0.525, 17.516], [-10.842, -1.871, 17.592], [-10.562, 0.894, 17.544], [-7.991, -0.528, 17.551], [-7.703, 2.218, 17.546], [-5.152, 0.84, 17.541], [-11.976, 0.17, 19.746], [-9.431, -1.186, 19.746], [-9.126, 1.526, 19.746], [-6.581, 0.17, 19.746], [-12.281, -2.542, 19.746], [-14.825, -1.186, 19.746], [-13.401, -0.508, 21.969], [-10.856, -1.864, 21.969], [-10.551, 0.848, 21.969], [-8.006, -0.508, 21.969], [-7.701, 2.204, 21.969], [-5.157, 0.848, 21.969]]}, "structure_relaxed_by_DFT": {"cell_angstrom": [[-5.089, 2.712, 0.0], [-6.004, -5.424, 0.0], [0.0, 0.0, 27.469]], "elements": ["C", "C", "C", "C", "Mo", "Mo", "Mo", "Mo", "C", "C", "C", "C", "Mo", "Mo", "Mo", "Mo", "C", "C", "C", "C", "Mo", "Mo", "Mo", "Mo", "C", "C", "C", "C", "Mo", "Mo", "Mo", "Mo", "C", "C", "C", "C", "Mo", "Mo", "Mo", "Mo", "Mo", "Mo", "Mo", "Mo", "Mo", "Mo", "Mo", "Mo", "Mo", "Mo", "Mo", "Mo", "Mo", "Mo", "Mo", "Mo", "Mo", "Mo", "Mo", "Mo", "Mo", "Mo", "Mo", "Mo"], "positions_angstrom": [[-6.044, -2.326, 5.5], [-10.09, -2.326, 5.5], [-3.042, 0.386, 5.5], [-7.088, 0.386, 5.5], [-3.876, -1.492, 5.746], [-7.922, -1.492, 5.746], [-6.878, -4.204, 5.746], [-4.92, 1.22, 5.746], [-4.869, -0.317, 7.317], [-3.826, -3.03, 7.317], [-7.872, -3.03, 7.317], [-0.824, -0.317, 7.317], [-5.87, -2.259, 7.6], [-9.916, -2.259, 7.6], [-2.868, 0.453, 7.6], [-6.914, 0.453, 7.6], [-6.855, -1.081, 9.179], [-5.811, -3.793, 9.179], [-3.852, 1.631, 9.179], [-2.809, -1.081, 9.179], [-4.817, -0.295, 9.489], [-3.78, -3.008, 9.485], [-7.819, -3.012, 9.488], [-0.774, -0.299, 9.487], [-4.771, -1.839, 11.046], [-8.817, -1.837, 11.039], [-1.766, 0.868, 11.032], [-5.815, 0.892, 11.044], [-6.781, -1.043, 11.357], [-5.742, -3.786, 11.383], [-3.786, 1.668, 11.37], [-2.753, -1.054, 11.389], [-6.745, -2.593, 12.981], [-10.744, -2.592, 13.16], [-3.774, 0.139, 13.11], [-7.743, 0.144, 12.964], [-4.76, -1.869, 13.204], [-8.706, -1.764, 13.182], [-1.755, 0.938, 13.165], [-5.74, 0.944, 13.184], [-11.95, 0.09, 15.222], [-9.57, -1.16, 15.498], [-9.055, 1.658, 15.401], [-6.771, 0.073, 15.325], [-12.173, -2.601, 15.44], [-14.83, -1.125, 15.078], [-13.419, -0.518, 17.49], [-10.863, -1.858, 17.564], [-10.585, 0.895, 17.508], [-8.024, -0.508, 17.514], [-7.714, 2.226, 17.526], [-5.175, 0.838, 17.483], [-11.993, 0.185, 19.684], [-9.449, -1.171, 19.684], [-9.144, 1.541, 19.684], [-6.599, 0.185, 19.684], [-12.298, -2.527, 19.684], [-14.843, -1.171, 19.684], [-13.418, -0.493, 21.907], [-10.874, -1.849, 21.907], [-10.569, 0.863, 21.907], [-8.024, -0.493, 21.907], [-7.719, 2.22, 21.907], [-5.174, 0.863, 21.907]]}, "run_times": ["search of a film's placings with PET-MAD (64 atoms): 43 s on 16 vCPUs (AMD EPYC).", "r²SCAN+rVV10 relaxation of a slab, 5 runs (24 to 64 atoms): 52 to 200 s each on 16 vCPUs (AMD EPYC, Intel Xeon)."]}